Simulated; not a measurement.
{"formula": "PbGaO(BO3)", "space_group": "Pnma", "property": "lattice thermal conductivity", "of": {"temperature_K": 600}, "method": {"name": "the phonons' Boltzmann equation with three-phonon, four-phonon and isotope scattering, and wave-like tunnelling between branches, on forces from r²SCAN", "program": "The DFT code, phono3py 4.13 and FourPhonon 1.3, with our own scripts for the force constants", "known_error": "In our test of r²SCAN near 300 K on 7 crystals with such strongly damped phonons, it was typically a factor of 1.4 from the measured value, and mostly too low."}, "notes": ["The conductivity is a mean over directions, for the perfect lattice as it is at 0 K, whether or not that survives to this temperature.", "The force constants were fitted to the forces in 50 randomly displaced supercells, with Born charges found by perturbation theory with r²SCAN.", "The strongest bonds set the cubic forces' share, which says little of a loosely held atom.", "The carriers' medians are weighted by the heat that each mode carries, and that of the free path needn't be the product of the other two. These medians follow whichever modes still carry the heat, so more scattering can raise them.", "Branches are counted from the lowest at each wavevector.", "The phonons' mesh has 175 wavevectors, and a listed mode's share of the heat is that of all its equivalent wavevectors together. The modes nearest Γ also stand for the longer waves that the mesh misses, so their shares, and those of the lowest frequencies, depend on the mesh.", "Tunnelling between branches is in the conductivity, and is left out of the shares of the heat and of the medians.", "Wavevectors q are in the reciprocal axes of the conventional cell.", "The vibrations are calculated without spin–orbit coupling, which can shift them with such heavy atoms.", "The remaining notes are on the crystal's structure and ground state.", "The gap in r²SCAN is typically 20 to 30% too narrow, by our tests.", "With spin–orbit coupling a gap in r²SCAN is usually too narrow, so it needn't be nearer the real one than the gap without."], "caution": "Some of these results are doubtful; see the notes after them.", "values": {"conductivity_W_per_m_K": 1.8, "conductivity_by_axis_W_per_m_K": {"a": 1.4, "b": 2.3, "c": 1.7}, "isotopically_pure_conductivity_W_per_m_K": 1.8, "conductivity_in_100_nm_grains_W_per_m_K": 1.6, "conductivity_by_axis_within_one_100_nm_grain_W_per_m_K": {"a": 1.2, "b": 2.1, "c": 1.4}, "frequency_below_which_heat_is_carried_in_100_nm_grains_cm-1": {"50%": 50, "90%": 309}, "percent_of_heat_by_the_lowest_three_branches_in_100_nm_grains": 59, "lattice_thermal_diffusivity_mm2_per_s": 0.61, "isochoric_heat_capacity_MJ_per_m3_K": 2.95, "heat_carriers": {"median_free_path_nm": 14, "median_speed_km_per_s": 2.1, "median_lifetime_ps": 6.7, "percent_of_heat_capacity_that_carries_half_the_heat": 0.79}, "frequency_below_which_heat_is_carried_cm-1": {"50%": 45, "90%": 263}, "percent_of_heat_by_frequency_cm-1": {"0 to 50": 58, "50 to 100": 21, "100 to 150": 4, "150 to 200": 2, "200 to 250": 3, "250 to 300": 3, "300 to 350": 1, "350 to 400": 1, "400 to 450": 2, "450 to 500": 1, "over 500": 5}, "percent_of_heat_by_branch": {"1": 31, "2": 21, "3": 13, "4": 2, "5": 2, "6": 1, "7 to 84": 30}, "modes_that_carry_the_most_heat": [{"branch": 1, "at": "q = (1/5, 1/7, 1/5)", "equivalent_wavevectors": 8, "frequency_cm-1": 27, "speed_km_per_s": 2.4, "lifetime_ps": 11, "percent_of_heat": 3.8}, {"branch": 1, "at": "q = (0, 1/7, 1/5)", "equivalent_wavevectors": 4, "frequency_cm-1": 29, "speed_km_per_s": 2.2, "lifetime_ps": 23, "percent_of_heat": 3.5}, {"branch": 1, "at": "q = (1/5, 0, 0)", "equivalent_wavevectors": 2, "frequency_cm-1": 25, "speed_km_per_s": 2.4, "lifetime_ps": 23, "percent_of_heat": 2.9}, {"branch": 3, "at": "q = (0, 0, 1/5)", "equivalent_wavevectors": 2, "frequency_cm-1": 34, "speed_km_per_s": 3.9, "lifetime_ps": 10, "percent_of_heat": 2.8}, {"branch": 2, "at": "q = (0, 0, 1/5)", "equivalent_wavevectors": 2, "frequency_cm-1": 24, "speed_km_per_s": 2.8, "lifetime_ps": 18, "percent_of_heat": 2.6}, {"branch": 2, "at": "q = (0, 1/7, 0)", "equivalent_wavevectors": 2, "frequency_cm-1": 27, "speed_km_per_s": 3.2, "lifetime_ps": 14, "percent_of_heat": 2.5}, {"branch": 1, "at": "q = (0, 1/7, 0)", "equivalent_wavevectors": 2, "frequency_cm-1": 21, "speed_km_per_s": 2.4, "lifetime_ps": 25, "percent_of_heat": 2.4}, {"branch": 1, "at": "q = (1/5, 1/7, 0)", "equivalent_wavevectors": 4, "frequency_cm-1": 27, "speed_km_per_s": 2.0, "lifetime_ps": 18, "percent_of_heat": 2.3}], "heat_capacity_weighted_anharmonic_linewidth_percent_of_frequency": 5.3, "cubic_forces_at_classical_thermal_displacements_percent_of_harmonic": 19, "four_phonon_percent_of_heat_carrying_phonons_scattering": 12, "tunnelling_percent_of_conductivity": 25}, "structure": {"cell": {"a": 7.093, "b": 5.902, "c": 8.223}, "sites": [["Pb", "4c", 0.0692, 0.25, 0.3599], ["Ga", "4a", 0, 0, 0], ["B", "4c", 0.2761, 0.25, 0.7634], ["O", "4c", 0.1748, 0.25, 0.9063], ["O", "4c", 0.4004, 0.25, 0.3845], ["O", "8d", 0.1716, 0.5474, 0.1924]], "relaxed_in": "r²SCAN", "starting_structure": "a measured one from the Crystallography Open Database"}, "ground_state": {"method": "r²SCAN", "program": "dft", "energy_above_hull_meV_per_atom": 0, "magnetic_order": "none"}, "notes_on_the_results": {"notes": ["The conductivity would be 11% higher without four-phonon scattering, and 1% lower in the relaxation-time approximation.", "Our own correction for the longest sound waves, which phono3py's mesh samples poorly, gives 12% of the conductivity.", "The grains' walls are taken to scatter every phonon. The conductivity in grains includes 0.44 W/(m K) of tunnelling, which was calculated again with the walls' scattering added to the modes' widths. The values by axis within one grain include tunnelling.", "Tunnelling isn't calculated again for the mean values without four-phonon scattering and with one isotope of each element, but is held at 0.45 W/(m K).", "By the fitted force constants, the lowest optical mode at Γ is 56 cm⁻¹, moving the atoms mostly along b, with 93% of its kinetic energy on Pb; and the lowest mode of the waves that double the cell, at q = (1/2, 0, 1/2), is 38 cm⁻¹, with 60% of its kinetic energy on Pb, 23% on Ga and 16% on O. Under 40 cm⁻¹ the fit can be off by tens of cm⁻¹, and can hide a weak instability. A mode can be low because its atoms are heavy, so these shares needn't show which atom is held most loosely.", "At 600 K its phonons are strongly damped. Heat then also shifts their frequencies, which is left out, and can change the value by a third or more.", "A separate calculation of its harmonic spectrum, by frozen waves, found no imaginary mode at its own wavevectors."]}, "run_times": {"this_property": ["Drawing of randomly displaced supercells: 3 s on 4 vCPUs (AMD EPYC).", "r²SCAN single point, 54 runs: from 9 s (112 atoms, 2 k-points) to 41 s (140 atoms, 2×2×2 k-mesh) on 16 vCPUs (AMD EPYC), summing to 16 min.", "r²SCAN DFPT permittivity and Born charges with their ground state (28 atoms, 36 k-points, further k-points of its own for the field's response): 19 s on 16 vCPUs (AMD EPYC).", "phono3py and FourPhonon, phonon Boltzmann transport with three-phonon scattering and randomly sampled four-phonon processes, after a fit of force constants to given forces (28 atoms, 175 three-phonon q-points): 4.7 min on 16 vCPUs (Intel Xeon).", "Together these used 5.5 vCPU-hours."]}}